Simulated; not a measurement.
{"formula": "C24H24Cl2CuN8O10", "space_group": "P-1", "property": "electric field gradients and quadrupole couplings", "method": {"name": "r²SCAN+rVV10", "program": "dft", "known_error": "In our tests on 74 crystals, none a known magnet or with a U, 83 quadrupole couplings lay typically 10% from the measured ones, but small ones can be far off, and in four salts with nearly degenerate d orbitals Fe's Mössbauer splittings were mostly 1.6 to 3 times too large."}, "notes": ["The gradients are for atoms at rest. Vzz is the tensor's principal value of largest size. A coupling is the size of eQVzz/h, for the isotope's tabulated quadrupole moment Q (Stone, IAEA, INDC(NDS)-0833, 2021). A site's number counts its element's sites in the structure's order.", "The gradients are those of the magnetic state, whose order, uneven filling of the orbitals or slight distortion can give a site a gradient or an asymmetry that the structure's symmetry forbids. Where it makes a site's atoms differ, the largest is given. An NQR line leaves out the hyperfine field of that order, which would split it.", "Our tests had no ²H, and no ¹⁴N in a molecule. Where water or a CH₃, NH₃ or NH₄ group turns, a measured coupling is an average, and can be far smaller.", "The remaining notes are on the crystal's structure and ground state.", "Without a U, the gap in r²SCAN+rVV10 of a compound with moments on an open d shell can be several times too narrow.", "r²SCAN+rVV10 can choose the wrong magnetic order, or give one to a crystal that really has none."], "caution": "Some of these results are doubtful; see the notes after them.", "values": {"sites": {"Cu": {"Vzz_1e21_V_per_m2": -13.2, "asymmetry": 0.09, "Vzz_axis": "at 90° to its shortest bond (to N)", "isotope": "63Cu", "quadrupole_coupling_size_MHz": 70.0, "highest_NQR_line_MHz": 35.0}, "C1": {"Vzz_1e21_V_per_m2": -2.69, "asymmetry": 0.36}, "C2": {"Vzz_1e21_V_per_m2": 2.52, "asymmetry": 0.6}, "C3": {"Vzz_1e21_V_per_m2": 3.69, "asymmetry": 0.2}, "C4": {"Vzz_1e21_V_per_m2": 1.61, "asymmetry": 0.71}, "C5": {"Vzz_1e21_V_per_m2": 2.85, "asymmetry": 0.12}, "C6": {"Vzz_1e21_V_per_m2": -3.56, "asymmetry": 0.03}, "C7": {"Vzz_1e21_V_per_m2": -2.02, "asymmetry": 0.78}, "C8": {"Vzz_1e21_V_per_m2": 3.41, "asymmetry": 0.94}, "C9": {"Vzz_1e21_V_per_m2": 3.99, "asymmetry": 0.06}, "C10": {"Vzz_1e21_V_per_m2": 3.03, "asymmetry": 0.31}, "C11": {"Vzz_1e21_V_per_m2": 3.08, "asymmetry": 0.08}, "C12": {"Vzz_1e21_V_per_m2": 4.12, "asymmetry": 0.05}, "O1": {"Vzz_1e21_V_per_m2": 19.5, "asymmetry": 0.02, "isotope": "17O", "quadrupole_coupling_size_MHz": 12.0, "highest_NQR_line_MHz": 3.61}, "O2": {"Vzz_1e21_V_per_m2": -17.2, "asymmetry": 0.88, "isotope": "17O", "quadrupole_coupling_size_MHz": 10.6, "highest_NQR_line_MHz": 2.87}, "O3": {"Vzz_1e21_V_per_m2": 19.5, "asymmetry": 0.01, "isotope": "17O", "quadrupole_coupling_size_MHz": 12.1, "highest_NQR_line_MHz": 3.62}, "O4": {"Vzz_1e21_V_per_m2": 19.6, "asymmetry": 0.01, "isotope": "17O", "quadrupole_coupling_size_MHz": 12.1, "highest_NQR_line_MHz": 3.64}, "O5": {"Vzz_1e21_V_per_m2": 20.1, "asymmetry": 0.06, "isotope": "17O", "quadrupole_coupling_size_MHz": 12.4, "highest_NQR_line_MHz": 3.72}, "N1": {"Vzz_1e21_V_per_m2": -5.87, "asymmetry": 0.81, "isotope": "14N", "quadrupole_coupling_size_MHz": 2.9, "highest_NQR_line_MHz": 2.77}, "N2": {"Vzz_1e21_V_per_m2": -8.14, "asymmetry": 0.81, "isotope": "14N", "quadrupole_coupling_size_MHz": 4.02, "highest_NQR_line_MHz": 3.84}, "N3": {"Vzz_1e21_V_per_m2": -3.71, "asymmetry": 0.32, "isotope": "14N", "quadrupole_coupling_size_MHz": 1.83, "highest_NQR_line_MHz": 1.52}, "N4": {"Vzz_1e21_V_per_m2": -5.65, "asymmetry": 0.08, "isotope": "14N", "quadrupole_coupling_size_MHz": 2.79, "highest_NQR_line_MHz": 2.15}, "H1": {"Vzz_1e21_V_per_m2": 2.83, "asymmetry": 0.03, "isotope": "2H", "quadrupole_coupling_size_MHz": 0.195, "highest_NQR_line_MHz": 0.148}, "H2": {"Vzz_1e21_V_per_m2": 2.84, "asymmetry": 0.06, "isotope": "2H", "quadrupole_coupling_size_MHz": 0.196, "highest_NQR_line_MHz": 0.15}, "H3": {"Vzz_1e21_V_per_m2": 2.59, "asymmetry": 0.09, "isotope": "2H", "quadrupole_coupling_size_MHz": 0.179, "highest_NQR_line_MHz": 0.138}, "H4": {"Vzz_1e21_V_per_m2": 2.94, "asymmetry": 0.05, "isotope": "2H", "quadrupole_coupling_size_MHz": 0.203, "highest_NQR_line_MHz": 0.155}, "H5": {"Vzz_1e21_V_per_m2": 2.66, "asymmetry": 0.09, "isotope": "2H", "quadrupole_coupling_size_MHz": 0.184, "highest_NQR_line_MHz": 0.142}, "H6": {"Vzz_1e21_V_per_m2": 3.62, "asymmetry": 0.16, "isotope": "2H", "quadrupole_coupling_size_MHz": 0.25, "highest_NQR_line_MHz": 0.198}, "H7": {"Vzz_1e21_V_per_m2": 2.88, "asymmetry": 0.13, "isotope": "2H", "quadrupole_coupling_size_MHz": 0.199, "highest_NQR_line_MHz": 0.156}, "H8": {"Vzz_1e21_V_per_m2": 2.75, "asymmetry": 0.09, "isotope": "2H", "quadrupole_coupling_size_MHz": 0.19, "highest_NQR_line_MHz": 0.147}, "H9": {"Vzz_1e21_V_per_m2": 2.88, "asymmetry": 0.09, "isotope": "2H", "quadrupole_coupling_size_MHz": 0.199, "highest_NQR_line_MHz": 0.154}, "H10": {"Vzz_1e21_V_per_m2": 2.75, "asymmetry": 0.09, "isotope": "2H", "quadrupole_coupling_size_MHz": 0.19, "highest_NQR_line_MHz": 0.146}, "H11": {"Vzz_1e21_V_per_m2": 2.82, "asymmetry": 0.06, "isotope": "2H", "quadrupole_coupling_size_MHz": 0.195, "highest_NQR_line_MHz": 0.149}, "H12": {"Vzz_1e21_V_per_m2": 2.83, "asymmetry": 0.03, "isotope": "2H", "quadrupole_coupling_size_MHz": 0.196, "highest_NQR_line_MHz": 0.149}, "Cl": {"Vzz_1e21_V_per_m2": 0.85, "asymmetry": 0.25, "isotope": "35Cl", "quadrupole_coupling_size_MHz": 1.68, "highest_NQR_line_MHz": 0.848}}}, "structure": {"cell": {"a": 7.536, "b": 7.578, "c": 12.305, "alpha": 88.35, "beta": 83.86, "gamma": 75.53}, "sites": [["Cu", "1a", 0, 0, 0], ["C", "2i", 0.0131, 0.4073, 0.7748], ["C", "2i", 0.0179, 0.4231, 0.2782], ["C", "2i", 0.0741, 0.5871, 0.6207], ["C", "2i", 0.136, 0.1162, 0.798], ["C", "2i", 0.1958, 0.4298, 0.5717], ["C", "2i", 0.2261, 0.2656, 0.6231], ["C", "2i", 0.2338, 0.9261, 0.7967], ["C", "2i", 0.2645, 0.6612, 0.9002], ["C", "2i", 0.3527, 0.1959, 0.0391], ["C", "2i", 0.3648, 0.8368, 0.715], ["C", "2i", 0.3975, 0.5639, 0.8226], ["C", "2i", 0.4477, 0.6536, 0.729], ["O", "2i", 0.1036, 1.0041, 0.3361], ["O", "2i", 0.2385, 0.0815, 0.0826], ["O", "2i", 0.253, 0.6993, 0.3755], ["O", "2i", 0.3568, 0.942, 0.4423], ["O", "2i", 0.4049, 0.8749, 0.253], ["N", "2i", 0.0188, 0.1822, 0.884], ["N", "2i", 0.0578, 0.6397, 0.1281], ["N", "2i", 0.1365, 0.2556, 0.7252], ["N", "2i", 0.1855, 0.8381, 0.8883], ["H", "2i", 0.0547, 0.7161, 0.5778], ["H", "2i", 0.1094, 0.305, 0.2374], ["H", "2i", 0.2188, 0.5987, 0.9749], ["H", "2i", 0.2663, 0.4393, 0.4914], ["H", "2i", 0.308, 0.3314, 0.0762], ["H", "2i", 0.2928, 0.0117, 0.1439], ["H", "2i", 0.3163, 0.1433, 0.5878], ["H", "2i", 0.3425, 0.2099, 0.9512], ["H", "2i", 0.4038, 0.9068, 0.6423], ["H", "2i", 0.4967, 0.1366, 0.0512], ["H", "2i", 0.4604, 0.4207, 0.8346], ["H", "2i", 0.4495, 0.4203, 0.3326], ["Cl", "2i", 0.2781, 0.88, 0.3529]], "relaxed_in": "r²SCAN+rVV10", "starting_structure": "a measured one from the Crystallography Open Database"}, "ground_state": {"method": "r²SCAN+rVV10", "program": "dft", "energy_above_hull_meV_per_atom": 493, "magnetic_order": "ferromagnetic", "kind_of_order_is_decided_in_this_method": false}, "notes_on_the_results": {"notes": ["By Löwdin's projections, Cu's d orbitals hold 9.31 electrons, and dxy + dx²−y² − (dxz + dyz)/2 − dz² is −0.57, with z along the axis of Vzz. These counts move charge from anions to cations, so they compare only between sites with like neighbours, and to about 0.03 electron. A positive imbalance makes Vzz more positive, but uneven p orbitals, which aren't counted, often outweigh it.", "Where the asymmetry is near 1, Vzz's sign and axis say little.", "The remaining notes are on the crystal's structure and ground state.", "The magnetic order is undecided, since the lowest states are too close to rank with confidence. The spins lie 7.5 Å or more apart and hardly couple, so they would be paramagnetic at all but the lowest temperatures."]}, "run_times": {"this_property": ["r²SCAN+rVV10 single point with electric field gradients (69 atoms, 64 k-points, spin-polarised): 1.8 min on 16 vCPUs (AMD EPYC).", "r²SCAN+rVV10 single point (69 atoms, 64 k-points, spin-polarised): 2.0 min on 16 vCPUs (AMD EPYC).", "Together these used 60 vCPU-minutes."]}}